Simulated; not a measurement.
{"formula": "Li3CePu2Se6", "space_group": "C2/m", "property": "band gap", "method": {"name": "HSE06, without phonons or spin–orbit coupling", "program": "dft", "known_error": "We have no test on such magnets, and in our tests on four magnetic dioxides of actinides HSE06 missed the measured gap by 0.3 eV on average."}, "notes": ["Whether the gap is direct is judged in the zone of the magnetic cell, which is twice as large as the crystal's primitive cell and folds its bands.", "Spin–orbit coupling, which is left out, splits a partly filled f shell, and may change this gap markedly.", "The remaining notes are on the crystal's structure and ground state.", "r²SCAN leaves the 4f electron of trivalent Ce at the Fermi level, which can make an insulator a metal. A partly filled 4f shell has several states in r²SCAN, and a calculation can end in one that is up to 0.1 eV per atom above the lowest.", "A partly filled 5f shell has several states in r²SCAN, and a calculation can end in one that is up to 0.1 eV per atom above the lowest, with another gap and another ranking of the magnetic orders.", "r²SCAN puts the filled 5f levels of plutonium too high and the empty ones too low, so the real gap may be much wider than r²SCAN's.", "r²SCAN can choose the wrong magnetic order, or give one to a crystal that really has none."], "caution": "Some of these results are doubtful; see the notes after them.", "values": {"band_gap_eV": 2.46, "gap_type": "indirect, but nearly direct", "least_direct_gap_eV": 2.49, "band_gap_with_spin_orbit_eV": null}, "structure": {"cell": {"a": 7.258, "b": 12.673, "c": 6.923, "beta": 110.67}, "sites": [["Li", "2a", 0, 0, 0], ["Li", "4g", 0, 0.33, 0], ["Ce", "2d", 0, 0.5, 0.5], ["Pu", "4h", 0, 0.1665, 0.5], ["Se", "4i", 0.2476, 0, 0.7566], ["Se", "8j", 0.2462, 0.1685, 0.2447]], "relaxed_in": "r²SCAN", "starting_structure": "a calculated one from the Alexandria database"}, "ground_state": {"method": "r²SCAN", "program": "dft", "energy_above_hull_meV_per_atom": 0, "band_gap_eV": 0.38, "band_gap_with_spin_orbit_eV": 0.44, "magnetic_order": "antiferromagnetic", "kind_of_order_is_decided_in_this_method": false}, "notes_on_the_results": {"notes": ["HSE06's state is the lower of two that were found with the d or f orbitals filled differently, by 3 meV per atom.", "HSE06 with spin–orbit coupling isn't set up here for magnets. The change that the coupling makes in r²SCAN would leave a gap of 2.53 eV, but what it does to this partly filled shell there needn't hold in HSE06.", "The remaining notes are on the crystal's structure and ground state.", "The ground state's moments on plutonium are the spins alone, without the orbital moments that spin–orbit coupling brings. The real moments on plutonium, and their order, may be quite different, or they may vanish.", "The magnetic order is undecided, since the lowest states are too close to rank with confidence.", "The ground state's band edges weren't searched for again with spin–orbit coupling, so its gap with that may be too wide."]}, "run_times": {"this_property": ["HSE06 single point with band energies, with its SCF unconverged (24 atoms, 12 k-points, bands at 7 k-points, spin-polarised): 5.0 min on 16 vCPUs (Intel Xeon).", "HSE06 single point with band energies, 2 runs (24 atoms, 12 k-points, bands at 7 k-points, spin-polarised): 88 min to 2.6 h each on 16 vCPUs (Intel Xeon).", "PBEsol+U single point, 2 runs (24 atoms, 6 k-points, spin-polarised): 72 s to 8.2 min each on 4 vCPUs (Intel Xeon).", "PBEsol+U search for the lowest filling of the orbitals (24 atoms, 6 k-points, spin-polarised, light settings): 14 min on 4 vCPUs (Intel Xeon).", "Together these used 68 vCPU-hours."]}}